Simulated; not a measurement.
{"formula": "C13H13AgN4O4S", "space_group": "P-1", "property": "orbital make-up of the electronic states", "method": {"name": "r²SCAN+rVV10, with Löwdin's projections of the states", "program": "our DFT code", "known_error": "In our tests on 61 crystals, our DFT code and VASP agreed within 0.05 eV on a centre and 1 point on a share nine times in ten, but another choice of orbitals often changes a share by 10 to 60% of itself, and typically moves a centre by 0.1 eV, or by 0.3 for an early metal's d and 0.7 for a metal's p."}, "notes": ["Our DFT code projects the states on free atoms' orbitals, made orthogonal by Löwdin's method, and our own script averages over energy, so counts and shares are approximate.", "A shell's centre is the mean energy of the middle 80% of its filled states, over all its element's atoms, and its marks are the means around their 10% and 90% points. Its count includes its share of the bonds, so a formally empty shell has one too.", "What a shell has below the lowest energy that is counted, as in the 2s bands of N, O and F, is left out, so its count can be short.", "Energies are from the valence-band top, and states are counted down to −12 eV. A shell may have gaps between its marks, so its centre is a mean and needn't be a level. Weight in a distant band can pull a mark far out, and the centre too.", "The shares of the highest filled and the lowest empty state are means over any states that are degenerate with them. Those within 0.3 eV can differ, since a flatter band nearby can outweigh that state.", "The rest of the states lies in shells that aren't named, such as most elements' outer s, or in no orbital, as between the atoms. Most metals' empty p shells aren't projected on, so their neighbours' counts and shares take in part of that weight.", "The remaining notes are on the crystal's structure and ground state.", "r²SCAN+rVV10 puts Cu's and Ag's filled d levels too high, so such a compound's gap is typically 0.6 to 1.1 eV too narrow, and can close."], "structure": {"cell": {"a": 7.973, "b": 9.305, "c": 10.386, "alpha": 92.78, "beta": 71.92, "gamma": 77.19}, "sites": [["Ag", "2i", 0.192, 0.4472, 0.0894], ["C", "2i", 0.0605, 0.2712, 0.3524], ["C", "2i", 0.0893, 0.1575, 0.4327], ["C", "2i", 0.1047, 0.8142, 0.1422], ["C", "2i", 0.2307, 0.8425, 0.8451], ["C", "2i", 0.213, 0.5609, 0.4758], ["C", "2i", 0.2359, 0.0362, 0.3771], ["C", "2i", 0.276, 0.8761, 0.7114], ["C", "2i", 0.3121, 0.1435, 0.1712], ["C", "2i", 0.3293, 0.7115, 0.8725], ["C", "2i", 0.3513, 0.0277, 0.2438], ["C", "2i", 0.418, 0.7829, 0.6083], ["C", "2i", 0.4699, 0.6131, 0.7691], ["C", "2i", 0.4823, 0.3491, 0.3635], ["O", "2i", 0.1539, 0.4472, 0.8248], ["O", "2i", 0.2183, 0.6307, 0.3781], ["O", "2i", 0.2738, 0.2496, 0.8997], ["O", "2i", 0.295, 0.2431, 0.686], ["N", "2i", 0.0806, 0.6022, 0.6037], ["N", "2i", 0.1713, 0.2635, 0.2231], ["N", "2i", 0.242, 0.3126, 0.8027], ["N", "2i", 0.3358, 0.4313, 0.4734], ["H", "2i", -0.0091, 0.818, 0.1046], ["H", "2i", -0.0033, 0.1673, 0.5352], ["H", "2i", 0.0975, 0.5396, 0.6792], ["H", "2i", 0.0728, 0.7834, 0.2452], ["H", "2i", 0.1232, 0.9192, 0.9253], ["H", "2i", 0.1401, 0.9207, 0.1409], ["H", "2i", 0.203, 0.9793, 0.6888], ["H", "2i", 0.2592, 0.9468, 0.4374], ["H", "2i", 0.3111, 0.3786, 0.559], ["H", "2i", 0.3962, 0.1432, 0.0667], ["H", "2i", 0.4576, 0.8117, 0.5054], ["H", "2i", 0.4557, 0.4894, 0.209], ["H", "2i", 0.4686, 0.9349, 0.1983], ["S", "2i", 0.2992, 0.6698, 0.0419]], "relaxed_in": "r²SCAN+rVV10", "starting_structure": "a measured one from the Crystallography Open Database"}, "values": {"filled_shells": {"Ag 4d": {"electrons_per_atom": 9.9, "centre_eV": -2.27, "lower_mark_eV": -3.8, "upper_mark_eV": -1.0}, "C 2p": {"electrons_per_atom": 2.7, "centre_eV": -5.24, "lower_mark_eV": -9.4, "upper_mark_eV": -1.4}, "O 2p": {"electrons_per_atom": 4.5, "centre_eV": -3.94, "lower_mark_eV": -9.0, "upper_mark_eV": -1.2}, "N 2p": {"electrons_per_atom": 3.1, "centre_eV": -6.05, "lower_mark_eV": -9.9, "upper_mark_eV": -1.2}, "H 1s": {"electrons_per_atom": 0.6, "centre_eV": -6.3, "lower_mark_eV": -10.0, "upper_mark_eV": -3.7}, "S 3p": {"electrons_per_atom": 3.8, "centre_eV": -3.67, "lower_mark_eV": -6.8, "upper_mark_eV": -0.3}}, "shares_within_0.3_eV_of_the_valence_band_top_percent": {"C 2p": 40, "S 3p": 18, "N 2p": 16, "Ag 4d": 14, "O 2p": 5, "H 1s": 1, "the rest": 5}, "shares_within_0.3_eV_of_the_conduction_band_bottom_percent": {"O 2p": 35, "N 2p": 31, "C 2p": 24, "H 1s": 1, "Ag 4d": 1, "S 3p": 1, "the rest": 8}, "shares_of_the_highest_filled_state_percent": {"C 2p": 40, "S 3p": 19, "N 2p": 18, "Ag 4d": 12, "O 2p": 5, "H 1s": 1, "the rest": 4}, "shares_of_the_lowest_empty_state_percent": {"O 2p": 51, "N 2p": 35, "C 2p": 3, "H 1s": 2, "the rest": 9}}, "ground_state": {"method": "r²SCAN+rVV10", "program": "our DFT code", "energy_above_hull_meV_per_atom": 314, "magnetic_order": "none"}, "run_times": {"this_property": ["Our DFT code, r²SCAN+rVV10 single point with density of states (72 atoms, 36 k-points, 288-point k-mesh for the density of states): 3.1 min on 16 vCPUs (AMD EPYC)."]}}